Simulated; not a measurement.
{"formula": "NaHg6In", "space_group": "Cmmm", "property": "electric field gradients and quadrupole couplings", "method": {"name": "r²SCAN", "program": "dft", "known_error": "These runs use's own PAW data, which differ from the ground state's."}, "notes": ["The gradients are for atoms at rest. Vzz is the tensor's principal value of largest size. A coupling is the size of eQVzz/h, for the isotope's tabulated quadrupole moment Q (Stone, IAEA, INDC(NDS)-0833, 2021). A site's number counts its element's sites in the structure's order.", "Spin–orbit coupling is left out, which can move the gradients at and beside Hg and In. In our tests it moved some heavy elements' by next to nothing, and Bi's in Bi₂Se₃ by over half."], "caution": "Some of these results are doubtful; see the notes after them.", "structure": {"cell": {"a": 8.987, "b": 9.67, "c": 4.649}, "sites": [["Na", "2a", 0, 0, 0], ["Hg", "4e", 0.25, 0.25, 0], ["Hg", "4h", 0.2515, 0, 0.5], ["Hg", "4j", 0, 0.2379, 0.5], ["In", "2b", 0.5, 0, 0]], "relaxed_in": "r²SCAN", "starting_structure": "a calculated one from the Alexandria database"}, "values": {"sites": {"Na": {"Vzz_1e21_V_per_m2": -0.1, "asymmetry": 0.03, "isotope": "23Na", "quadrupole_coupling_size_MHz": 0.262, "highest_NQR_line_MHz": 0.131}, "Hg1": {"Vzz_1e21_V_per_m2": 3.69, "asymmetry": 0.97, "isotope": "201Hg", "quadrupole_coupling_size_MHz": 34.5, "highest_NQR_line_MHz": 19.8}, "Hg2": {"Vzz_1e21_V_per_m2": -1.01, "asymmetry": 0.04, "Vzz_axis": "along a", "isotope": "201Hg", "quadrupole_coupling_size_MHz": 9.45, "highest_NQR_line_MHz": 4.72}, "Hg3": {"Vzz_1e21_V_per_m2": 1.29, "asymmetry": 0.45, "Vzz_axis": "along b", "isotope": "201Hg", "quadrupole_coupling_size_MHz": 12.1, "highest_NQR_line_MHz": 6.24}, "In": {"Vzz_1e21_V_per_m2": -2.08, "asymmetry": 0.9, "isotope": "115In", "quadrupole_coupling_size_MHz": 38.8, "highest_NQR_line_MHz": 6.02}}}, "ground_state": {"method": "r²SCAN", "program": "dft", "energy_above_hull_meV_per_atom": 14, "magnetic_order": "none"}, "notes_on_the_results": {"notes": ["At Hg2, a coarser mesh of k-points changes the gradient by 24%.", "At Hg3, a coarser mesh of k-points changes the gradient by 13%.", "At Na and In, a coarser mesh of k-points may change the gradient by up to a quarter, or by 0.04 × 10²¹ V/m² where it is small.", "We haven't compared a gradient at Hg1, Hg2 and Hg3 with measurement, so the known error doesn't cover it.", "Where the asymmetry is near 1, Vzz's sign and axis say little."]}, "run_times": {"this_property": ["r²SCAN single point with electric field gradients (8 atoms, 1,944 k-points): 1.9 min on 4 vCPUs (Intel Xeon).", "r²SCAN single point with electric field gradients on a coarser k-mesh as a check (8 atoms, 882 k-points): 33 s on 4 vCPUs (Intel Xeon).", "Together these used 9.7 vCPU-minutes."]}}